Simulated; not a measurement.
{"material": "amorphous SiO₂/largely crystalline HfO₂ with an oxide layer of 50% Ba and 50% Ca", "family": "dipole layers between amorphous silica and largely crystalline hafnia", "design": {"dopant": "Ca", "codopant": "Ba", "share": 50}, "added_cations_1e14_per_cm2": {"Ba": 3.63, "Ca": 3.63}, "method": "Learned potentials made this structure. NEP89 quenched the two films, and PET-MAD relaxed them, and then, with every mass set to 25 u, melted the middle of the stack at 5000 K, held it at 3200 K for 4.5 ps, cooled it to 1400 K in 9 ps and then to 100 K, and relaxed it. r²SCAN at 500 eV (PAW, Γ point, dipole correction) then relaxed it for up to 12 steps, towards 0.12 eV/Å. Atoms tagged 0 stayed where the potentials put them, and those tagged 2 moved as one body. The undoped stacks' and crystalline oxides' values were calculated beforehand in the DFT code, with the same PAW files. A threshold shift is the vacuum step of a blank, which is the same stack with a layer of HfO₂, less this stack's.", "check_against_measurements": "This method missed its check: for six elements, differences between mean shifts were 0.32 V off, where 0.25 was allowed and predicting no change gives 0.44. That supports a large change's direction, and not its size. The other quantities are unchecked. No measured shift was compared for Ba. No measured shift was compared for Ca.", "limits": "There is no silicon channel, gate metal or fixed charge, and the layer was put at the interface by hand. The potentials have no explicit long-range electrostatics. PET-MAD's energies favour large dipoles more than r²SCAN's do, so it probably exaggerates differences between layers. The slab's free faces can set its gap. The melt's height is fixed by an assumed volume for each oxide, which the added thickness mostly repeats.", "note": "This is one small glass. Its step scatters from glass to glass by 0.6 to 1.2 V, depending on the layer, so only the mean of many is a prediction. A state's shares are as the DFT code divides it among the atoms, and another division would give other shares.", "zero_of_the_shifts": "The blank only adds HfO₂ to HfO₂, which should shift nothing, yet its vacuum step lies 0.26 ± 0.05 V from that of the stack with no layer, for an unknown cause. So the zero of these shifts is unsure by about that much, and those from the blank were mostly more negative than the measured ones.", "threshold_shift_of_all_cells_V": {"mean": -1.093, "standard_error": 0.077, "cells": 128, "mean_from_the_stack_with_no_layer": -0.828}, "r2SCAN": {"vacuum_step_hafnia_less_silica_eV": -1.202, "slab_gap_eV": 4.279, "highest_filled_state_shares": {"O": 0.92, "Si": 0.01, "Hf": 0.03, "Ba": 0.04, "Ca": 0.0}, "lowest_empty_state_shares": {"O": 0.39, "Si": 0.0, "Hf": 0.59, "Ba": 0.0, "Ca": 0.02}, "threshold_shift_V": 0.468, "largest_force_left_eV_per_angstrom": 0.088, "dopants": {"Ba": {"effective_coordination_number": 5.37, "oxygen_bond_angstrom": 2.676, "share_of_its_oxygens_on_Si": 0.58, "share_of_its_oxygens_on_Hf": 0.58}, "Ca": {"effective_coordination_number": 4.87, "oxygen_bond_angstrom": 2.334, "share_of_its_oxygens_on_Si": 0.17, "share_of_its_oxygens_on_Hf": 0.89}}, "Si_O_Si_bridges": 45, "oxygens_on_one_Si": 7, "O_O_bonds": 0}, "structure_from_the_learned_potentials": {"cell_angstrom": [10.5, 10.5, 29.0], "elements": "O O Si O O O O O O O Si O O O Si Si O O Si Si O O Si Si O O Si O Si Si O Si Si Si Si Si O Si Si O Si O Si O O O O O Si O O O O O O Si O O O O O O O Si O O Si O O O O O O Hf Hf Hf O O O Hf O O O O O Hf O O O Hf Hf Hf O O O Hf O O O O O Hf O O O O O O O Hf O O O O Hf O Hf O O Hf Hf O O O Hf O O O O O Hf O Hf Hf Hf Hf O Hf O O O Hf O Hf O Ba O O Ba Ba Ba Ca O Ca O O O O Ca Ca", "tags": "1010001011010010111101101000001110001111111110101111000010000010000101112211222121112211111212222121121221212212111112122111222222211112111222211111111111111111", "positions_angstrom": [[8.445, 9.03, 9.87], [10.096, 2.97, 6.027], [1.421, 9.727, 11.319], [10.276, 7.886, 8.15], [8.275, 9.634, 7.507], [0.673, 5.413, 7.269], [8.323, 5.05, 10.327], [6.567, 9.819, 5.362], [1.112, 6.269, 9.75], [1.139, 0.309, 12.581], [7.968, 6.648, 6.376], [4.999, 3.584, 13.257], [10.433, 0.871, 7.572], [6.603, 4.826, 8.368], [6.391, 7.455, 11.814], [10.237, 1.318, 6.017], [2.527, 0.53, 14.95], [0.51, 5.017, 14.492], [7.967, 1.908, 11.935], [1.528, 4.956, 10.623], [8.426, 7.992, 5.52], [3.858, 2.466, 11.137], [5.242, 3.057, 11.775], [3.906, 7.888, 7.926], [2.192, 8.197, 11.512], [9.047, 0.356, 5.393], [1.273, 0.52, 8.403], [5.052, 3.951, 6.547], [8.095, 9.594, 5.894], [8.754, 8.41, 8.459], [5.785, 4.273, 10.806], [3.662, 8.757, 10.979], [3.18, 2.666, 9.684], [2.573, 0.771, 5.863], [4.541, 2.48, 6.998], [5.128, 10.182, 6.027], [3.118, 10.275, 11.057], [1.773, 4.305, 13.69], [8.803, 9.401, 11.375], [7.658, 8.49, 12.145], [6.738, 5.238, 9.939], [4.914, 8.195, 11.926], [1.353, 1.104, 13.969], [2.647, 4.216, 9.748], [1.99, 5.095, 12.224], [2.347, 10.496, 7.299], [8.48, 0.351, 11.961], [4.578, 6.407, 7.777], [9.312, 3.792, 10.003], [0.152, 4.117, 10.852], [6.444, 6.796, 10.317], [6.348, 1.852, 11.745], [7.896, 7.128, 7.945], [5.435, 1.147, 6.709], [3.135, 2.264, 6.201], [9.962, 4.317, 6.99], [8.628, 2.462, 10.552], [4.354, 2.448, 8.604], [2.32, 7.533, 7.688], [6.473, 6.124, 6.019], [8.878, 5.3, 6.266], [1.109, 0.936, 5.182], [4.078, 8.369, 9.456], [0.96, 6.769, 8.163], [9.624, 3.639, 8.436], [4.681, 8.892, 6.913], [5.628, 5.337, 7.17], [1.891, 1.847, 9.153], [3.78, 10.468, 5.103], [10.296, 8.923, 11.713], [1.605, 2.706, 13.563], [0.93, 10.077, 9.714], [5.789, 5.656, 21.886], [7.044, 2.154, 23.467], [8.481, 1.104, 18.296], [5.824, 1.854, 19.698], [8.512, 5.658, 22.073], [5.79, 2.155, 21.885], [5.752, 0.405, 23.842], [4.09, 8.795, 15.96], [5.75, 7.411, 23.842], [3.002, 9.979, 17.288], [2.653, 5.41, 17.704], [10.369, 1.962, 17.921], [0.497, 3.907, 23.834], [9.628, 7.406, 22.36], [1.705, 0.404, 19.24], [9.422, 7.923, 15.041], [4.916, 2.224, 18.012], [1.45, 0.791, 16.883], [6.306, 6.817, 17.171], [7.046, 9.153, 23.467], [4.824, 8.335, 17.857], [3.264, 2.157, 22.082], [5.793, 9.151, 21.884], [9.627, 3.906, 22.359], [0.498, 0.406, 23.835], [6.966, 6.501, 19.364], [8.514, 9.155, 22.074], [5.189, 5.18, 17.936], [0.186, 6.234, 17.403], [4.376, 7.409, 22.372], [9.639, 7.657, 20.118], [8.194, 7.404, 23.89], [2.939, 3.906, 23.894], [4.375, 7.495, 20.271], [5.751, 3.909, 23.842], [7.575, 2.754, 19.007], [8.192, 3.906, 23.886], [1.789, 9.155, 23.467], [9.964, 3.849, 20.212], [0.497, 7.406, 23.835], [5.292, 10.007, 15.083], [0.18, 1.093, 15.14], [5.248, 5.788, 19.848], [6.98, 0.248, 19.318], [0.682, 2.234, 19.801], [0.54, 5.65, 21.878], [7.863, 1.292, 16.5], [1.79, 5.654, 23.466], [7.046, 5.656, 23.467], [1.936, 8.144, 19.429], [4.427, 0.339, 20.227], [9.714, 0.491, 20.201], [9.627, 0.407, 22.361], [3.262, 9.159, 22.081], [2.938, 0.407, 23.897], [3.263, 5.658, 22.08], [0.537, 2.154, 21.88], [8.193, 0.405, 23.889], [4.378, 0.407, 22.373], [2.112, 3.571, 19.625], [9.329, 7.663, 16.906], [0.312, 9.267, 19.651], [3.535, 9.314, 19.169], [4.379, 3.909, 22.37], [2.453, 7.66, 15.488], [3.516, 3.663, 18.236], [5.268, 7.11, 15.527], [0.539, 9.152, 21.879], [8.51, 2.155, 22.073], [1.791, 2.156, 23.466], [2.936, 7.406, 23.895], [1.741, 5.983, 16.08], [7.544, 8.422, 17.418], [9.123, 3.297, 15.487], [8.046, 5.872, 16.833], [2.921, 4.763, 14.754], [4.71, 1.933, 15.303], [7.83, 10.02, 14.711], [9.492, 6.513, 12.896], [1.17, 5.852, 19.587], [2.437, 2.476, 16.982], [4.716, 5.773, 13.758], [4.688, 3.83, 20.195], [8.376, 2.613, 13.288], [6.66, 6.343, 12.91], [10.158, 9.501, 17.727], [8.462, 4.854, 18.933], [7.283, 8.668, 19.953]]}, "structure_after_r2SCAN": {"cell_angstrom": [10.5, 10.5, 29.0], "elements": "O O Si O O O O O O O Si O O O Si Si O O Si Si O O Si Si O O Si O Si Si O Si Si Si Si Si O Si Si O Si O Si O O O O O Si O O O O O O Si O O O O O O O Si O O Si O O O O O O Hf Hf Hf O O O Hf O O O O O Hf O O O Hf Hf Hf O O O Hf O O O O O Hf O O O O O O O Hf O O O O Hf O Hf O O Hf Hf O O O Hf O O O O O Hf O Hf Hf Hf Hf O Hf O O O Hf O Hf O Ba O O Ba Ba Ba Ca O Ca O O O O Ca Ca", "tags": "1010001011010010111101101000001110001111111110101111000010000010000101112211222121112211111212222121121221212212111112122111222222211112111222211111111111111111", "positions_angstrom": [[8.397, 9.048, 9.853], [10.096, 2.97, 6.027], [1.337, 9.643, 11.234], [10.276, 7.886, 8.15], [8.275, 9.634, 7.507], [0.673, 5.413, 7.269], [8.267, 4.905, 10.371], [6.567, 9.819, 5.362], [1.071, 6.216, 9.734], [0.946, 0.305, 12.362], [7.968, 6.648, 6.376], [4.976, 3.543, 13.203], [10.433, 0.871, 7.572], [6.603, 4.826, 8.368], [6.32, 7.413, 11.776], [10.237, 1.318, 6.017], [2.148, 0.288, 14.787], [0.331, 4.864, 14.326], [7.994, 1.873, 11.807], [1.491, 4.895, 10.587], [8.426, 7.992, 5.52], [3.853, 2.39, 11.12], [5.238, 3.001, 11.732], [3.906, 7.888, 7.926], [2.149, 8.129, 11.423], [9.047, 0.356, 5.393], [1.273, 0.52, 8.403], [5.052, 3.951, 6.547], [8.095, 9.594, 5.894], [8.754, 8.41, 8.459], [5.698, 4.245, 10.763], [3.611, 8.743, 10.949], [3.176, 2.636, 9.68], [2.573, 0.771, 5.863], [4.541, 2.48, 6.998], [5.128, 10.182, 6.027], [3.046, 10.242, 11.07], [1.646, 4.182, 13.612], [8.762, 9.357, 11.371], [7.588, 8.435, 12.089], [6.708, 5.185, 9.94], [4.854, 8.157, 11.88], [1.088, 1.018, 13.785], [2.638, 4.181, 9.732], [1.978, 5.01, 12.183], [2.347, 10.496, 7.299], [8.44, 0.302, 12.001], [4.578, 6.407, 7.777], [9.287, 3.683, 9.989], [0.126, 4.035, 10.833], [6.442, 6.749, 10.289], [6.364, 1.819, 11.681], [7.896, 7.128, 7.945], [5.435, 1.147, 6.709], [3.135, 2.264, 6.201], [9.962, 4.317, 6.99], [8.635, 2.277, 10.362], [4.354, 2.448, 8.604], [2.32, 7.533, 7.688], [6.473, 6.124, 6.019], [8.878, 5.3, 6.266], [1.109, 0.936, 5.182], [4.082, 8.398, 9.436], [0.96, 6.769, 8.163], [9.624, 3.639, 8.436], [4.681, 8.892, 6.913], [5.628, 5.337, 7.17], [1.88, 1.823, 9.172], [3.78, 10.468, 5.103], [10.245, 8.815, 11.632], [1.568, 2.585, 13.46], [0.909, 10.01, 9.638], [5.246, 5.607, 21.504], [6.501, 2.105, 23.086], [7.939, 1.059, 17.917], [5.313, 1.788, 19.347], [7.969, 5.609, 21.691], [5.247, 2.105, 21.504], [5.209, 0.356, 23.46], [3.597, 8.792, 15.656], [5.207, 7.362, 23.46], [2.535, 9.879, 17.067], [2.315, 5.459, 17.597], [9.827, 1.911, 17.563], [-0.046, 3.857, 23.452], [9.086, 7.357, 21.979], [1.144, 0.382, 18.912], [9.089, 7.789, 14.772], [4.413, 2.159, 17.674], [0.965, 0.652, 16.636], [5.86, 6.773, 16.809], [6.503, 9.104, 23.086], [4.39, 8.264, 17.539], [2.722, 2.108, 21.7], [5.25, 9.102, 21.502], [9.084, 3.857, 21.978], [-0.045, 0.356, 23.453], [6.417, 6.469, 19.017], [7.971, 9.106, 21.692], [4.809, 5.081, 17.52], [-0.214, 6.08, 17.089], [3.833, 7.36, 21.99], [9.102, 7.615, 19.708], [7.651, 7.355, 23.509], [2.396, 3.857, 23.512], [3.835, 7.434, 19.91], [5.208, 3.859, 23.461], [7.06, 2.687, 18.651], [7.648, 3.857, 23.504], [1.246, 9.106, 23.085], [9.427, 3.813, 19.846], [-0.046, 7.357, 23.453], [4.842, 9.967, 14.807], [-0.159, 1.076, 14.851], [4.688, 5.732, 19.416], [6.437, 0.183, 18.911], [0.127, 2.189, 19.434], [-0.003, 5.601, 21.496], [7.359, 1.276, 16.106], [1.247, 5.605, 23.084], [6.503, 5.607, 23.085], [1.416, 8.092, 19.11], [3.904, 0.293, 19.865], [9.149, 0.428, 19.822], [9.084, 0.358, 21.98], [2.719, 9.11, 21.7], [2.395, 0.358, 23.515], [2.72, 5.609, 21.698], [-0.006, 2.105, 21.498], [7.65, 0.356, 23.507], [3.835, 0.358, 21.991], [1.588, 3.482, 19.285], [8.937, 7.541, 16.618], [-0.192, 9.223, 19.293], [3.078, 9.184, 18.888], [3.836, 3.86, 21.988], [1.975, 7.602, 15.218], [3.0, 3.572, 17.906], [4.813, 7.128, 15.186], [-0.004, 9.102, 21.498], [7.967, 2.106, 21.691], [1.248, 2.107, 23.084], [2.394, 7.357, 23.513], [1.428, 5.918, 15.9], [7.142, 8.37, 17.044], [8.79, 3.294, 15.306], [7.62, 5.811, 16.526], [2.755, 4.67, 14.706], [4.327, 1.874, 15.074], [7.313, 9.795, 14.532], [9.336, 6.33, 12.71], [0.682, 5.784, 19.286], [1.906, 2.404, 16.69], [4.447, 5.714, 13.478], [4.173, 3.777, 19.812], [8.472, 2.846, 12.945], [6.522, 6.289, 12.869], [9.777, 9.445, 17.328], [7.899, 4.806, 18.621], [6.772, 8.621, 19.57]]}, "run_times": ["melt and quench of 2 cells with the learned potential PET-MAD, 64 runs (160 atoms): 1,966 to 6,242 s each on 4 vCPUs (AMD EPYC, Intel Xeon).", "r²SCAN relaxation, 128 runs (160 atoms): 118 to 1,112 s each on 16 vCPUs (AMD EPYC, Intel Xeon).", "HSE06 single point, 4 runs (160 atoms): 519 to 1,405 s each on 16 vCPUs (AMD EPYC, Intel Xeon)."]}